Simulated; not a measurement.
{"formula": "CuGaW2O8", "space_group": "C2/c", "property": "effective masses", "method": {"name": "r²SCAN without spin–orbit coupling or phonons, as the bare bands' conductivity masses, averaged over each edge's carriers at 300 K", "program": "The DFT code and BoltzTraP2 26.3.1"}, "notes": ["A carrier's mass is the harmonic mean over directions.", "The distance to the next band is the least at one k-point, among the states within 0.1 eV of the edge.", "Coordinates of k are in the reciprocal axes of the conventional cell.", "The remaining notes are on the crystal's structure and ground state.", "r²SCAN binds monovalent Cu in oxides too weakly against divalent Cu and the metal, by about 0.1 eV for each Cu atom in our test against measurement. So it makes Cu₂O unstable against CuO and Cu, though the real one is stable.", "r²SCAN puts Cu's and Ag's filled d levels too high, so such a compound's gap is typically 0.8 to 1.5 eV too narrow, and can close."], "caution": "Some of these results are doubtful; see the notes after them.", "structure": {"cell": {"a": 9.211, "b": 11.369, "c": 4.914, "beta": 90.63}, "sites": [["Cu", "4e", 0, 0.161, 0.25], ["Ga", "4e", 0, 0.6669, 0.25], ["W", "8f", 0.2509, 0.4099, 0.2547], ["O", "8f", 0.1178, 0.3183, 0.0825], ["O", "8f", 0.1215, 0.1951, 0.6087], ["O", "8f", 0.1352, 0.4399, 0.5773], ["O", "8f", 0.144, 0.0488, 0.0573]], "relaxed_in": "r²SCAN", "starting_structure": "a calculated one from the Materials Project"}, "values": {"electron_mass_mₑ": 2.0, "electron_masses_by_direction_mₑ": {"along b": 1.2, "at 7° from a": 2.3, "at 7° from the normal to the ab plane": 4.6}, "electron_density_of_states_mass_mₑ": 2.5, "effective_density_of_conduction_states_at_300_K_per_cm3": 9.7e+19, "conduction_bottom_at": "zone-boundary point k = (0, 1, 0)", "distance_to_the_next_conduction_band_eV": 0.26, "hole_mass_mₑ": 5.0, "hole_masses_by_direction_mₑ": {"at 2° from a": 3.0, "at 2° from the normal to the ab plane": 6.0, "along b": 11}, "hole_density_of_states_mass_mₑ": 7.2, "effective_density_of_valence_states_at_300_K_per_cm3": 4.9e+20, "valence_top_at": "near k = (0.72, 0, 0.47)", "distance_to_the_next_valence_band_eV": 0.0}, "ground_state": {"method": "r²SCAN", "program": "dft", "energy_above_hull_meV_per_atom": 20, "magnetic_order": "none"}, "notes_on_the_results": {"notes": ["The gap of these bands, 0.88 eV, is well under HSE06's with spin–orbit coupling, 1.75, so their edges may be other states than the real ones, or have other shapes."], "on_the_method": {"known_error": "We have no test on bands as narrow as its holes', whose masses depend strongly on the functional, and whose real carriers often hop as small polarons."}}, "run_times": {"this_property": ["r²SCAN single point with band energies, 6 runs (24 atoms, 96 k-points): from 10 s (bands at 1 k-point) to 38 s (bands at 320 k-points) on 16 vCPUs (AMD EPYC), summing to 2.7 min.", "BoltzTraP2, band interpolation and Boltzmann transport (24 atoms, 7 bands, 586 irreducible k-points): 7 s on 4 vCPUs (AMD EPYC).", "Together these used 43 vCPU-minutes."]}}